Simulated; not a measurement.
{"formula": "ScGa", "space_group": "Cmcm", "property": "Raman spectrum", "method": {"name": "harmonic modes at Γ, from force constants by displacements in r²SCAN", "program": "The DFT code, with our own scripts for the modes and their symmetries", "known_error": "In our tests on 8 metals, half of 23 measured Raman lines were met within 2.1%, but three were 13 to 15% off."}, "notes": ["The lines' areas aren't calculated.", "Scattering by magnons is left out.", "The k-points can move a metal's low modes far: in our tests a denser mesh raised one by half in one metal, and made a large imaginary one real in another."], "caution": "Some of these results are doubtful; see the notes after them.", "values": {"lines_allowed_by_symmetry": 6, "strongest_line_cm-1": null, "strongest_line_percent_of_area": null, "strongest_line_efficiency_1e-9_per_cm_per_sr": null, "total_efficiency_1e-9_per_cm_per_sr": null, "lines": [{"frequency_cm-1": 111, "symmetry": "B1g", "kinetic_energy_and_motion": "Ga 78%, Sc 22%"}, {"frequency_cm-1": 163, "symmetry": "B3g", "kinetic_energy_and_motion": "Sc 62%, Ga 38%"}, {"frequency_cm-1": 170, "symmetry": "Ag", "kinetic_energy_and_motion": "Ga 56%, Sc 44%"}, {"frequency_cm-1": 212, "symmetry": "B1g", "kinetic_energy_and_motion": "Sc 78%, Ga 22%"}, {"frequency_cm-1": 227, "symmetry": "Ag", "kinetic_energy_and_motion": "Sc 56%, Ga 44%"}, {"frequency_cm-1": 241, "symmetry": "B3g", "kinetic_energy_and_motion": "Ga 62%, Sc 38%"}], "optical_modes_by_where_symmetry_allows_them": {"Raman": "2Ag + 2B1g + 2B3g", "infrared": "B1u + B2u + B3u"}}, "structure": {"cell": {"a": 4.039, "b": 10.174, "c": 3.876}, "sites": [["Sc", "4c", 0, 0.1381, 0.25], ["Ga", "4c", 0, 0.4199, 0.25]], "relaxed_in": "r²SCAN", "starting_structure": "a measured one from the Crystallography Open Database"}, "ground_state": {"method": "r²SCAN", "program": "dft", "energy_above_hull_meV_per_atom": 0, "magnetic_order": "ferromagnetic", "kind_of_order_is_decided_in_this_method": false}, "notes_on_the_results": {"notes": ["In r²SCAN the crystal has no gap, so any laser would be in resonance.", "A separate calculation of its harmonic spectrum, by frozen waves, found no imaginary mode at its own wavevectors.", "The remaining notes are on the crystal's structure and ground state.", "Learned potentials relaxed some other structures of this formula and put them higher, and DFT didn't calculate them, so one may still be lower.", "The magnetic order is undecided, since the lowest states are too close to rank with confidence. DFT often gives a metal weak moments that the real one lacks, so this one's may not be real."]}, "run_times": {"this_property": ["r²SCAN finite-difference Γ-point phonons with their ground state (4 atoms, 2,600 k-points, spin-polarised): 4.8 min on 16 vCPUs (AMD EPYC)."]}}